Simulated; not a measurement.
{"series": "Adatoms on Si(111), with one CH₃ on each top Si atom", "what_changes": "the adatom", "about": "These values are gathered from the members' own records, and the series may have further members that aren't given here. A pair of members is compared in the methods that have both. The methods disagree on it if two put it in opposite orders, each by more than any stated margin, and it's otherwise too close to tell if one is within that margin. Signs are counted likewise. A percentage is null where the mean size is within the margin. Agreement between methods doesn't show that they're right.", "quantities": [{"quantity": "barrier for hopping, in the easiest direction, in eV", "methods_and_checks": ["Plane-wave PAW in the DFT code. Sites and paths were searched on a learned potential that was corrected to each member's first method, and were converged in every semilocal one, while any hybrid's values are single points. A barrier for hopping is the highest saddle on the lowest route that was found from the adatom's lowest site to a copy of it, less that site's energy. On flat faces, mostly of metals, r²SCAN+rVV10's barriers have a median error of 26% against 87 measurements, which misses our mark of 20%. Only 9 of them weren't on metals."], "members": [{"member": "Mg", "note": "Its own record lists a doubt. The search's lowest site opens no bond of the surface's caps. A separate start, with the atom inside one of the surface's bonds to H, ended with one C–H bond open, 0.13 eV higher in r²SCAN+rVV10. That is only a local minimum, and other such structures, which can be far lower, weren't sought.", "r²SCAN+rVV10": 0.003, "rev-vdW-DF2": 0.003, "PBEsol": 0.003, "HSE06": 0.0}, {"member": "Zn", "note": "Its own record lists a doubt. The search's lowest site opens no bond of the surface's caps. A separate start, with the atom inside one of the surface's bonds to H, ended with one C–H bond open, 0.27 eV higher in r²SCAN+rVV10. That is only a local minimum, and other such structures, which can be far lower, weren't sought.", "r²SCAN+rVV10": 0.006, "rev-vdW-DF2": 0.004, "PBEsol": 0.003}], "agreement": {"margin": 0.02, "all methods": {"on_each_member's_sign": {"agree": 0, "disagree": 0, "too_close_to_tell": 2}, "on_each_pair's_order": {"agree": 0, "disagree": 0, "too_close_to_tell": 1}}, "rev-vdW-DF2 against r²SCAN+rVV10": {"on_each_member's_sign": {"agree": 0, "disagree": 0, "too_close_to_tell": 2}, "on_each_pair's_order": {"agree": 0, "disagree": 0, "too_close_to_tell": 1}, "mean_difference": -0.001, "mean_absolute_difference_as_percent_of_the_mean_size": null, "mean_absolute_difference_in_changes_between_members_as_percent_of_their_mean_size": null}, "PBEsol against r²SCAN+rVV10": {"on_each_member's_sign": {"agree": 0, "disagree": 0, "too_close_to_tell": 2}, "on_each_pair's_order": {"agree": 0, "disagree": 0, "too_close_to_tell": 1}, "mean_difference": -0.0015, "mean_absolute_difference_as_percent_of_the_mean_size": null, "mean_absolute_difference_in_changes_between_members_as_percent_of_their_mean_size": null}}}, {"quantity": "adsorption energy, in eV"}]}